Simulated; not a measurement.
{"formula": "RbCd2F6", "space_group": "P-31m", "property": "magnetic ground state among collinear orders", "method": {"name": "r²SCAN", "program": "dft", "known_error": "On oxides and halides that come out as metals without a U in our tests, it told rightly whether a magnet has a net moment or is an antiferromagnet in 25 of 44, and gave moments to 32 of 38 that have no magnetic order. Its competing phases and elements may have used any of our builds. Put on one zero, their energies agreed within 0.13 meV per atom in nine of ten, but about one magnetic run in fifty ended in another state."}, "notes": ["The moments are spins alone, and a site's is that within a sphere whose radius is about 0.4 of its atom's shortest bond.", "r²SCAN can give a metal moments that are too large, or that the real one lacks, and can choose the wrong order."], "caution": "Some of these results are doubtful; see the notes after them.", "values": {"magnetic_order": "ferromagnetic", "kind_of_order_is_decided_in_this_method": false, "net_moment_μB_per_formula_unit": 1.0, "magnetisation_T": 0.067, "site_moments_μB": {"Cd": 0.11, "F": 0.14}, "spin_polarisation_at_fermi_level_percent": -100, "whole_band_gap_of_the_insulating_spin_eV": 5.55, "list_of_orders": [{"order": "parallel spins", "energy_meV_per_magnetic_atom": 0}, {"order": "no moments", "energy_meV_per_magnetic_atom": 55}]}, "structure": {"cell": {"a": 5.887, "c": 5.829}, "sites": [["Rb", "1a", 0, 0, 0], ["Cd", "2d", "1/3", "2/3", 0.5], ["F", "6k", 0.381, 0, 0.2996]], "relaxed_in": "r²SCAN", "starting_structure": "a calculated one from the Alexandria database"}, "ground_state": {"method": "r²SCAN", "program": "dft", "energy_above_hull_meV_per_atom": 92}, "notes_on_the_results": {"notes": ["By their coarse meshes of k-points, the list's energies can be several meV off.", "The polarisation is averaged over about 0.1 eV, and is negative since it favours the minority spin.", "The magnetic order is undecided, since a rougher run with opposed spins, which are slight within the atomic spheres, ended near or below parallel spins and wasn't followed up. The values are for the lowest of the other states.", "No state is clearly lower than this one, of those found from seven collinear starts. The list's distances and energies, per Cd, are from rougher runs with fewer k-points, on the structure relaxed from parallel spins. With the full k-points, and relaxed only where that promised a gain, the best other state lies 56 meV per Cd higher. One rougher run, whose opposed spins are slight within the atomic spheres, ended 0.1 meV per Cd above parallel spins, and isn't counted among the other states. So parallel spins may lead by less or not at all.", "It is a half-metal, with its gap in the majority spin. The crystal's carriers and moments are those of holes in its anions' p bands. A functional without exact exchange spreads such holes too far, and so can a hybrid on the same symmetric structure. A real crystal would probably trap them, on single anions or in bonds between two, and not be a magnetic metal."]}}